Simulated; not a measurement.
{"formula": "CsMgZnF6", "space_group": "Imma", "property": "magnetocrystalline anisotropy and orbital moments", "method": {"name": "r²SCAN with spin–orbit coupling, by second variation with a local stand-in for r²SCAN's exchange–correlation kernel in the spins' response", "program": "dft", "known_error": "On 20 ferromagnetic metals in our tests, given their measured structures and orders, it had the measured easy direction for 15 and the anisotropy constant within a factor of two for 10, but another order can reverse its sign."}, "notes": ["These values belong to the calculated collinear order, which may well not be the real one, and another order would have others.", "The finest k-mesh has 1,440 points, with 152 empty bands and a smearing of 0.1 eV.", "An element's sites are numbered as they come in the structure.", "The remaining notes are on the crystal's structure and ground state.", "Without a U, r²SCAN can turn an insulating oxide or halide with moments into a metal.", "r²SCAN can give a metal moments that are too large, or that the real one lacks, and can choose the wrong order."], "caution": "Some of these results are doubtful; see the notes after them.", "structure": {"cell": {"a": 7.179, "b": 7.417, "c": 10.196}, "sites": [["Cs", "4e", 0, 0.25, 0.6221], ["Mg", "4c", 0.25, 0.25, 0.25], ["Zn", "4a", 0, 0, 0], ["F", "4e", 0, 0.25, 0.3213], ["F", "4e", 0, 0.25, 0.9362], ["F", "16j", 0.1906, 0.0513, 0.125]], "relaxed_in": "r²SCAN", "starting_structure": "a calculated one from the Alexandria database"}, "values": {"anisotropy_constant_MJ_per_m3": null}, "ground_state": {"method": "r²SCAN", "program": "dft", "energy_above_hull_meV_per_atom": 13, "magnetic_order": "ferromagnetic"}, "notes_on_the_results": {"notes": ["None of the figures below is given as a value, since it is an oxide or a halide that comes out as a metal, which is often false and then spoils the anisotropy.", "Spin–orbit coupling is added to the collinear state by second variation. In r²SCAN the spin moments within atomic spheres are Zn 0.29, F1 0.05, F2 0.13, F3 0.14 μB. The net spin moment gives μ₀M = 0.09 T.", "The easiest direction comes out as c. Spins along a cost 0.0037 meV per magnetic atom more, and along b, the hardest, 0.0350. The barrier between the first two is K = 0.0043 MJ/m³, to within about 0.0018 from the k-points and their smearing.", "Orbital moments within atomic spheres, in second variation, with the spins along c and then along a, and positive where parallel to the atom's spin: Zn 0.018 and 0.018 μB."]}, "run_times": {"this_property": ["r²SCAN single point with force-theorem magnetic anisotropy, 2 runs (18 atoms, 180 k-points, spin-polarised): 88 s and 4.7 min (1,440-point k-mesh for the non-self-consistent bands) on 16 vCPUs (Intel Xeon).", "pymatgen, Ewald sums of magnetic dipoles: 1 s on 4 vCPUs (AMD EPYC).", "Together these used 99 vCPU-minutes."]}}